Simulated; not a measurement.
{"formula": "VPt2Au", "space_group": "P4/mmm", "property": "electric field gradients and quadrupole couplings", "method": {"name": "r²SCAN", "program": "dft", "known_error": "These runs use the DFT code's usual PAW data, as the ground state did."}, "notes": ["The gradients are for atoms at rest. Vzz is the tensor's principal value of largest size. A coupling is the size of eQVzz/h, for the isotope's tabulated quadrupole moment Q (Stone, IAEA, INDC(NDS)-0833, 2021).", "Spin–orbit coupling is left out, which can move the gradients at and beside Pt and Au. In our tests it moved some heavy elements' by next to nothing, and Bi's in Bi₂Se₃ by over half.", "We haven't compared a gradient at Pt with measurement, so the known error doesn't cover it.", "The remaining notes are on the crystal's structure and ground state.", "A non-collinear magnetic order, of which none was calculated, may be lower.", "r²SCAN can give a metal moments that are too large, or that the real one lacks, and can choose the wrong order."], "caution": "Some of these results are doubtful; see the notes after them.", "structure": {"cell": {"a": 2.777, "c": 7.975}, "sites": [["V", "1a", 0, 0, 0], ["Pt", "2h", 0.5, 0.5, 0.2239], ["Au", "1b", 0, 0, 0.5]], "relaxed_in": "r²SCAN", "starting_structure": "a calculated one from the Alexandria database"}, "values": {"sites": {"V": {"Vzz_1e21_V_per_m2": 3.04, "asymmetry": 0.36, "isotope": "51V", "quadrupole_coupling_size_MHz": 3.83, "highest_NQR_line_MHz": 0.809}, "Pt": {"Vzz_1e21_V_per_m2": 10.3, "asymmetry": 0.45}, "Au": {"Vzz_1e21_V_per_m2": 7.29, "asymmetry": 0.03, "Vzz_axis": "along c", "isotope": "197Au", "quadrupole_coupling_size_MHz": 96.5, "highest_NQR_line_MHz": 48.2}}}, "ground_state": {"method": "r²SCAN", "program": "dft", "energy_above_hull_meV_per_atom": 49, "magnetic_order": "antiferromagnetic"}, "notes_on_the_results": {"notes": ["Among the atoms of Au, Vzz lies along 2 different directions.", "By Löwdin's projections in the DFT code, Au's d orbitals hold 9.72 electrons, and dxy + dx²−y² − (dxz + dyz)/2 − dz² is 0.00, with z along the axis of Vzz. These counts move charge from anions to cations, so they compare only between sites with like neighbours, and to about 0.03 electron. A positive imbalance makes Vzz more positive, but uneven p orbitals, which aren't counted, often outweigh it.", "The gradient at Pt is what is left of large parts that cancel.", "The gradient at Au is less sure than the known error says. Those of linear gold(I) were 11 to 38% too small, and those of square-planar gold(III) up to 1.9 mm/s off, most of all where the measured one is near zero.", "At V and Pt, a coarser mesh of k-points may change the gradient by up to a quarter, or by 0.04 × 10²¹ V/m² where it is small.", "The gradients are those of the magnetic state, whose order, uneven filling of the orbitals or slight distortion can give a site a gradient or an asymmetry that the structure's symmetry forbids. Where it makes a site's atoms differ, the largest is given. Vzz runs from +8.6 to +10.3 at Pt. An NQR line leaves out the hyperfine field of that order, which would split it.", "The remaining notes are on the crystal's structure and ground state.", "In its magnetic order, a distortion strains the crystal by up to 0.5% and shifts atoms by up to 0.03 Å, which is averaged out in the structure that is given."]}, "run_times": {"this_property": ["r²SCAN single point with electric field gradients (16 atoms, 810 k-points, spin-polarised): 7.5 min on 16 vCPUs (Intel Xeon).", "r²SCAN single point with electric field gradients on a coarser k-mesh as a check (16 atoms, 405 k-points, spin-polarised): 1.8 min on 16 vCPUs (Intel Xeon).", "r²SCAN single point (16 atoms, 2,304 k-points, spin-polarised): 7.1 min on 32 vCPUs (AMD EPYC).", "Together these used 6.2 vCPU-hours."]}}